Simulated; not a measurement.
{"formula": "ErMoO4Cl", "space_group": "C2/m", "property": "point defect", "of": {"defect": "O vacancy", "site": ["O", "4i", 0.4569, 0, 0.1989]}, "method": {"name": "r²SCAN supercell at one k-point, searched from several starting structures in PBEsol, corrected for its size, and set against HSE06's band edges", "program": "VASP 6.6.1, with our DFT code for the band edges and the permittivity, and pydefect 0.10.1 for the correction", "known_error": "Seven anion vacancies' levels were 0.6 eV from measured ones on average; formation energies were 0.5 eV off for Schottky and Frenkel pairs, nearly all in halides, and a like calculation of neutral oxygen vacancies was 0.8 eV off."}, "notes": ["Aligned by the mean electrostatic potential, HSE06's valence-band top lies 0.51 eV below r²SCAN's, and its conduction-band bottom 0.34 eV above r²SCAN's, whose gap is 2.91 eV with the supercell's settings. The 4f electrons of Er are held in the core, so any band edge, level or trapping that they would bring is left out. Unless it is said below, a deep level stays put while those edges move, so its depth changes by that edge's shift.", "Only the nearest neighbours are listed, so longer bonds may be left out. In such a compound of Mo, HSE06's gap may be too wide as well as too narrow, and the levels' depths err with it. The edges' error also passes into the formation energies of charged states, and of those with a shallow or localised carrier.", "The remaining notes are on the crystal's structure and ground state.", "Er is calculated as trivalent, with its 4f electrons held in the core, so their moment and levels are left out. Its PAW file is pslibrary's, regenerated with an added f projector that was set by agreement with VASP.", "The gap in r²SCAN is usually too narrow, but the 4f levels that are left out, above all Pr's and Tb's, can really lie inside a wide gap, and make the real one narrower still."], "caution": "Some of these results are doubtful; see the notes after them.", "structure": {"cell": {"a": 10.157, "b": 7.162, "c": 6.785, "beta": 107.41}, "sites": [["Er", "4i", 0.2229, 0, 0.1105], ["Mo", "4i", 0.3626, 0, 0.7314], ["O", "4i", 0.2954, 0, 0.4636], ["O", "4i", 0.4569, 0, 0.1989], ["O", "8j", 0.2006, 0.309, 0.1534], ["Cl", "4i", 0.0093, 0, 0.7645]], "relaxed_in": "r²SCAN", "starting_structure": "a calculated one from the Materials Project"}, "values": {"host_band_gap_eV": 3.76, "stable_charges": [2, 1, 0], "further_charges_may_be_stable": true, "transition_levels": [{"charges": "+2/+1", "above_valence_band_eV": 2.38, "below_conduction_band_eV": 1.37}, {"charges": "+1/0", "above_valence_band_eV": 3.12, "below_conduction_band_eV": 0.63}], "formation_energy_with_fermi_level_at_valence_band_top_eV": {"+2": -2.55, "+1": -0.17, "0": 2.96}, "formation_energy_with_fermi_level_in_mid_gap_eV": 1.21, "growth_for_these_energies": {"favours_the_defect": "most", "chemical_potentials_from_elements_at_0_K_eV": {"O": -2.44}, "in_equilibrium_with": ["solid MoO₂ from the Materials Project", "solid ErOCl (structure by analogy)"]}, "opposite_growth": {"chemical_potentials_from_elements_at_0_K_eV": {"O": -1.85}, "in_equilibrium_with": ["Cl₂ gas at 1000 K and 1 bar", "solid Er₂Mo₃O₁₂ (structure by analogy)", "solid Er₂MoO₆ from the Materials Project"], "adds_to_formation_energy_eV": 0.59}, "unpaired_electrons": {"+2": 0, "+1": 1, "0": 0}, "capture_of_a_carrier": {"charge_before": 1, "captures": "hole", "zero_phonon_line_eV": 2.38, "relaxation_energy_eV": 1.24, "mean_phonon_energy_meV": 63, "huang_rhys_factor": 19.5, "classical_barrier_to_nonradiative_capture_eV": 0.27, "emission_peak_if_radiative_eV": 1.15, "emission_width_at_300_K_eV": 0.72}}, "ground_state": {"method": "r²SCAN", "program": "our DFT code", "energy_above_hull_meV_per_atom": 0, "magnetic_order_without_4f_moments": "none"}, "notes_on_the_results": {"notes": ["Charges from +2 to 0 were calculated, in a supercell of 56 atoms whose images lie 9.9 Å apart. There, at one mean-value k-point, away from Γ, VASP relaxed eight defect structures with PBEsol, and then, with r²SCAN, the best at each charge that the defect held. A relaxation stops, often at its first step in the second functional, once it is predicted to gain under 4 meV more in the first or 8 meV in the second, and that gain is counted. One that runs out of steps may have up to 50 meV left. The size correction (after Kumagai and Oba) uses a static permittivity of 8.2 to 10.2 by axis. Of three sites it is on the one that is lowest at a charge of +2, by 0.09 and 0.75 eV in PBEsol. Its other charges were started only there, and on another site its levels may differ.", "At a charge of +2, one Cl atom nearby moves 2.0 Å towards the site, and then has 1 Mo at 2.45 Å, 2 O at 2.87 Å and 1 Er at 2.95 Å, while one other Cl atom moves 2.0 Å towards the site. At a charge of +1, with one unpaired electron and 80% of the atoms' spin on one Mo, one Cl atom nearby moves 1.9 Å towards the site, and then has 1 Mo at 2.45 Å, 2 O at 2.86 to 2.93 Å and 1 Er at 2.95 Å, while one other Cl atom moves 1.9 Å towards the site. At a charge of 0, its nearest Mo (at first 1.75 Å away) moves about 0.1 Å outwards.", "At a charge of +1 the defect can capture a hole from the valence-band top, which frees 2.38 eV. The atoms then move, by 3.3 amu^½ Å in mass-weighted distance, and give 1.24 eV to phonons, so the emission peaks at 1.15 eV. Of that relaxation, 0.46 eV is the correction for the cell's size, mostly for the ions' polarisation beyond it. The motion and its forces are only those within the cell. By the forces that set off that motion, the phonons' mean energy is 63 meV, and so the Huang–Rhys factor is 19. That makes the band 0.66 eV wide at half its height in the cold, and 0.72 eV at 300 K. The two states' parabolas cross 0.27 eV up, which is the classical barrier to capture without light. Any error in HSE06's gap passes into these energies. Stiff modes rule the phonons' mean energy, so the Huang–Rhys factor is a lower bound. The hole is taken from its band's edge, though by this method it first traps itself in this crystal, by 0.87 eV, which would lower the zero-phonon line by as much. In our tests in GaN, this method's emission peaks were 0.15 to 0.9 eV too low.", "No run was made at a negative charge, since the search stops where PBEsol shows no level of the defect's own for more electrons, so such a state isn't ruled out.", "With the Fermi level at the conduction-band bottom, Cl on O's site and a distant vacancy of Cl together cost 0.6 eV less, so there this vacancy may turn into such a pair.", "Cl₂ and O₂ are taken as no richer than at 1000 K and 1 bar, and all else is at 0 K. With the Fermi level less than 1.27 eV above the valence-band top its energy is below zero, so it would form until it had pushed the Fermi level back."]}, "run_times": {"this_property": ["Our DFT code, r²SCAN single point (14 atoms, 48 k-points): 9 s on 4 vCPUs (AMD EPYC).", "Our DFT code, HSE06 single point with band energies (14 atoms, 48 k-points, bands at 5 k-points): 2.3 min on 16 vCPUs (AMD EPYC).", "Our DFT code, r²SCAN single point with band energies (14 atoms, 84 k-points, bands at 4 k-points): 12 s on 4 vCPUs (AMD EPYC).", "Our DFT code, r²SCAN DFPT Γ-point phonons, permittivity and Born charges with their ground state (14 atoms, 48 k-points): 4.8 min on 16 vCPUs (AMD EPYC).", "pydefect, finite-size charge corrections, 10 runs: 2 to 3 s each on 4 vCPUs, summing to 25 s.", "Its runs, timed or not, include those on the perfect crystal, and any on an element, but not those behind its hull of competing phases."]}}